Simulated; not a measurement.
{"formula": "BaCuBiSb", "space_group": "P4/nmm", "property": "orbital make-up of the electronic states", "method": {"name": "r²SCAN+rVV10, with Löwdin's projections of the states", "program": "our DFT code", "known_error": "In our tests on 61 crystals, our DFT code and VASP agreed within 0.05 eV on a centre and 1 point on a share nine times in ten, but another choice of orbitals often changes a share by 10 to 60% of itself, and typically moves a centre by 0.1 eV, or by 0.3 for an early metal's d and 0.7 for a metal's p."}, "notes": ["Our DFT code projects the states on free atoms' orbitals, made orthogonal by Löwdin's method, and our own script averages over energy, so counts and shares are approximate.", "A shell's centre is the mean energy of the middle 80% of its filled states, over all its element's atoms, and its marks are the means around their 10% and 90% points. Its count includes its share of the bonds, so a formally empty shell has one too.", "Energies are from the Fermi level, and states are counted down to −12 eV, or −17 for Ba 5p, Bi 6s, Bi 6p, Sb 5s and Sb 5p. A shell may have gaps between its marks, so its centre is a mean and needn't be a level. Weight in a distant band can pull a mark far out, and the centre too.", "Densities of states are of both spins, and are converged to about 5%, except beside narrow peaks and in dips. Those at the Fermi level are averaged over about 0.1 eV, so beside a steep edge they take in its tail.", "The rest of the states lies in shells that aren't named, such as most elements' outer s, or in no orbital, as between the atoms. Most metals' empty p shells aren't projected on, so their neighbours' counts and shares take in part of that weight.", "The empty d shell of Ba is projected on for the shares, and not for the counts.", "The d shell of Ba is wide enough to take in part of the neighbours' states, so its weight at the Fermi level can be too high.", "These states are calculated without spin–orbit coupling, which would split Ba 5p, Bi 6p and Sb 5p."], "structure": {"origin_choice": 2, "cell": {"a": 4.555, "c": 11.393}, "sites": [["Ba", "2c", 0.25, 0.25, 0.2387], ["Cu", "2a", 0.75, 0.25, 0], ["Bi", "2b", 0.75, 0.25, 0.5], ["Sb", "2c", 0.25, 0.25, 0.8847]], "relaxed_in": "r²SCAN+rVV10", "starting_structure": "a calculated one from the Alexandria database"}, "values": {"filled_shells": {"Ba 5p": {"electrons_per_atom": 6.0, "centre_eV": -13.42, "lower_mark_eV": -13.6, "upper_mark_eV": -12.8}, "Cu 3d": {"electrons_per_atom": 9.8, "centre_eV": -3.01, "lower_mark_eV": -3.8, "upper_mark_eV": -2.0}, "Bi 6s": {"electrons_per_atom": 1.8, "centre_eV": -10.36, "lower_mark_eV": -12.0, "upper_mark_eV": -7.2}, "Bi 6p": {"electrons_per_atom": 3.6, "centre_eV": -1.86, "lower_mark_eV": -5.6, "upper_mark_eV": -0.4}, "Sb 5s": {"electrons_per_atom": 1.7, "centre_eV": -9.33, "lower_mark_eV": -10.4, "upper_mark_eV": -5.5}, "Sb 5p": {"electrons_per_atom": 4.4, "centre_eV": -2.49, "lower_mark_eV": -4.7, "upper_mark_eV": -0.5}}, "states_at_the_fermi_level_per_eV_per_atom": 0.5, "mean_states_per_eV_per_atom_in_ranges_from_the_fermi_level": {"−1.5 to 0 eV": 0.67, "−0.3 to 0 eV": 0.53, "0 to 0.3 eV": 0.42, "0 to 1.5 eV": 0.27}, "shares_at_the_fermi_level_percent": {"Sb 5p": 32, "Bi 6p": 29, "Ba 5d": 23, "Cu 3d": 10, "Bi 6s": 1, "Sb 5s": 1, "the rest": 5}, "states_at_the_fermi_level_per_eV_per_atom_of_its_element": {"Ba 5d": 0.45, "Cu 3d": 0.19, "Bi 6s": 0.029, "Bi 6p": 0.58, "Sb 5s": 0.01, "Sb 5p": 0.64}}, "ground_state": {"method": "r²SCAN+rVV10", "program": "our DFT code", "energy_above_hull_meV_per_atom": 39, "magnetic_order": "none"}, "notes_on_the_results": {"notes": ["Within 1.5 eV of the Fermi level the density of states, per eV and atom and averaged over about 0.1 eV, is highest (0.93) at −0.80 eV. Within 1.5 eV of the Fermi level it is lowest (0.14) at +1.05 eV."]}, "run_times": {"this_property": ["Our DFT code, r²SCAN+rVV10 single point with density of states, 2 runs (8 atoms, 192 k-points, 1,350-point k-mesh for the density of states): 21 s each on 16 vCPUs (AMD EPYC).", "Of these, the runs added for the analysis of the shells (methods run: r²SCAN+rVV10) used 5.6 vCPU-minutes.", "Of these, the runs added for the analysis of the Fermi level (methods run: r²SCAN+rVV10) used 5.6 vCPU-minutes.", "A calculation may also rest on runs that weren't added for it."]}}